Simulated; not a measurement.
{"formula": "La3AuO", "space_group": "Cmcm", "property": "plasma frequency and Fermi velocity", "method": {"name": "r²SCAN+rVV10", "program": "The DFT code and BoltzTraP2 26.3.1", "known_error": "In our tests on 28 metals, its plasma frequencies missed the measured ones by 13% in the median and were mostly too high, most of all in the magnets Fe and FeSn, at 1.7 and 2.6 times the measured."}, "notes": ["BoltzTraP2 interpolated the bands from 2378 irreducible k-points. The sums over the Fermi surface are at 300 K, without spin–orbit coupling. The plasma frequency is Drude's, unscreened. All electrons are taken to have one mean free path λ, which isn't calculated. Correlations that make electrons heavier are left out.", "These are the figures of the magnetic order that is given, and can change much with that order."], "caution": "The crystal's structure or ground state is in some doubt; see the notes after the results.", "structure": {"cell": {"a": 3.882, "b": 12.771, "c": 10.038}, "sites": [["La", "4c", 0, 0.0594, 0.25], ["La", "8f", 0, 0.3719, 0.0544], ["Au", "4c", 0, 0.7556, 0.25], ["O", "4a", 0, 0, 0]], "relaxed_in": "r²SCAN+rVV10", "starting_structure": "a calculated one from the Alexandria database"}, "values": {"plasma_frequency_eV": 1.89, "rms_fermi_velocity_1e5_m_per_s": 2.46, "resistivity_times_mean_free_path_1e-16_ohm_m2": 37.1, "lowest_plasma_frequency_eV": 1.59, "highest_plasma_frequency_eV": 2.28, "resistivity_times_mean_free_path_along_best_axis_1e-16_ohm_m2": 25.4, "resistivity_times_mean_free_path_along_worst_axis_1e-16_ohm_m2": 49.3}, "ground_state": {"method": "r²SCAN+rVV10", "program": "dft", "energy_above_hull_meV_per_atom": 33, "magnetic_order": "antiferromagnetic"}, "notes_on_the_results": {"notes": ["The plasma frequency is 2.28 eV along a, 1.71 along b and 1.59 along c, with a root mean square of 1.89. On their own k-mesh, these sums have 0.56 states per eV and atom at the Fermi level.", "The resistivity times λ is 25.4 × 10⁻¹⁶ Ω m² along a, 47.1 along b and 49.3 along c, with a harmonic mean of 37.1.", "The remaining notes are on the crystal's structure and ground state.", "Another structure of this formula, one from Alexandria in space group Pnma, lies 17 meV per atom below the crystal.", "Each spin is spread over several atoms or lies between them. The spin density's absolute value adds up to 1.27 μB per formula unit, and the moments within atomic spheres, without their signs, to 0.18. The state that counts as parallel spins has a net moment of 0.24 μB per formula unit, though part of that state's own spin density is opposed, so that its absolute value adds up to 0.46. DFT often gives a metal weak moments that the real one lacks, so this one's may not be real.", "In its magnetic order, a distortion strains the crystal by up to 0.5% and shifts atoms by up to 0.03 Å, which is averaged out in the structure that is given."]}, "run_times": {"this_property": ["r²SCAN+rVV10 single point with band energies, 14 runs (20 atoms, 216 k-points, spin-polarised): from 3.0 min (bands at 476 k-points) to 9.5 min (bands at 320 k-points) on 16 vCPUs (Intel Xeon), summing to 75 min.", "BoltzTraP2, band interpolation and Boltzmann transport, 5 runs (20 atoms): from 5 s (22 bands, 54 irreducible k-points) to 51 s (24 bands, 2,378 irreducible k-points) on 4 vCPUs, summing to 85 s.", "Together these used 20 vCPU-hours."]}}